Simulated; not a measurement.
{"formula": "CsGd2Ag3Se5", "space_group": "Cmcm", "property": "infrared spectrum", "method": {"name": "r²SCAN+rVV10, from the harmonic vibrations at Γ and the Born charges, with those charges from Berry phases, and with the electronic permittivity in PBEsol", "program": "dft", "known_error": "In our tests of r²SCAN on 200 measured infrared and Raman lines of 41 crystals, half of the frequencies were within 1.6% and nine in ten within 7%, soft ones worst, but no intensity was compared with a measurement; none of those tests was on a magnet."}, "notes": ["By symmetry, the optical modes are 11Ag + 7B1g + 4B2g + 11B3g, seen in Raman spectra alone; 10B1u + 10B2u + 6B3u, seen in infrared spectra alone; and 4Au, seen in neither.", "Only a few kinds of bond are examined in naming a mode's motion, so it may also stretch others.", "The magnetic order has less symmetry than the atoms, and the modes are averaged over its domains, so any splitting that it causes is left out.", "The lines are at their harmonic, transverse frequencies. Stability away from Γ wasn't calculated. Intensities are areas, averaged over directions and for a mole of the formula as it's written. A relative one has the largest as 100, and is null where symmetry forbids the line. Brackets give the direction of the field that is absorbed. Only the main shares of the kinetic energy are given.", "The remaining notes are on the crystal's structure and ground state.", "The gap in r²SCAN+rVV10 is typically 20 to 30% too narrow, by our tests.", "r²SCAN+rVV10 can choose the wrong magnetic order, or give one to a crystal that really has none."], "caution": "Some of these results are doubtful; see the notes after them.", "values": {"infrared_active_lines": 26, "strongest_line_cm-1": 136, "its_intensity_km_per_mol": 440, "total_intensity_km_per_mol": 1859, "highest_polar_longitudinal_frequency_cm-1": 189, "lines": [{"frequency_cm-1": 29, "symmetry": "Au", "relative_intensity": null, "raman_active": false, "kinetic_energy": "Gd 34%, Se 34%, Ag 32%"}, {"frequency_cm-1": 30, "symmetry": "B1u (∥ c)", "relative_intensity": 0, "raman_active": false, "kinetic_energy": "Se 35%, Ag 34%, Gd 31%"}, {"frequency_cm-1": 34, "symmetry": "B1g", "relative_intensity": null, "raman_active": true, "kinetic_energy": "Cs 32%, Ag 28%, Se 24%"}, {"frequency_cm-1": 37, "symmetry": "Ag", "relative_intensity": null, "raman_active": true, "kinetic_energy": "Ag 32%, Se 27%, Cs 24%"}, {"frequency_cm-1": 44, "symmetry": "B2u (∥ b)", "relative_intensity": 0, "raman_active": false, "kinetic_energy": "Ag 69%, Se 24%"}, {"frequency_cm-1": 48, "symmetry": "B2g", "relative_intensity": null, "raman_active": true, "kinetic_energy": "Ag 51%, Gd 26%, Se 23%"}, {"frequency_cm-1": 49, "symmetry": "B3u (∥ a)", "relative_intensity": 0, "raman_active": false, "kinetic_energy": "Cs 39%, Ag 39%, Se 16%"}, {"frequency_cm-1": 49, "symmetry": "B3g", "relative_intensity": null, "raman_active": true, "kinetic_energy": "Ag 39%, Gd 33%, Se 24%"}, {"frequency_cm-1": 51, "symmetry": "B1g", "relative_intensity": null, "raman_active": true, "kinetic_energy": "Ag 61%, Se 17%"}, {"frequency_cm-1": 56, "symmetry": "B1u (∥ c)", "relative_intensity": 0, "raman_active": false, "kinetic_energy": "Ag 55%, Gd 23%, Se 19%"}, {"frequency_cm-1": 58, "symmetry": "Ag", "relative_intensity": null, "raman_active": true, "kinetic_energy": "Ag 83%"}, {"frequency_cm-1": 59, "symmetry": "B3u (∥ a)", "relative_intensity": 0, "raman_active": false, "kinetic_energy": "Ag 43%, Cs 36%, Se 18%"}, {"frequency_cm-1": 60, "symmetry": "B1g", "relative_intensity": null, "raman_active": true, "kinetic_energy": "Cs 45%, Ag 40%"}, {"frequency_cm-1": 61, "symmetry": "B3g", "relative_intensity": null, "raman_active": true, "kinetic_energy": "Ag 46%, Cs 35%"}, {"frequency_cm-1": 62, "symmetry": "B3g", "relative_intensity": null, "raman_active": true, "kinetic_energy": "Cs 45%, Ag 39%, Se 15%"}, {"frequency_cm-1": 64, "symmetry": "B2g", "relative_intensity": null, "raman_active": true, "kinetic_energy": "Gd 40%, Ag 37%, Se 23%"}, {"frequency_cm-1": 65, "symmetry": "B2u (∥ b)", "relative_intensity": 0, "raman_active": false, "kinetic_energy": "Cs 56%, Ag 31%"}, {"frequency_cm-1": 65, "symmetry": "Au", "relative_intensity": null, "raman_active": false, "kinetic_energy": "Ag 53%, Gd 27%, Se 20%"}, {"frequency_cm-1": 65, "symmetry": "B1g", "relative_intensity": null, "raman_active": true, "kinetic_energy": "Gd 41%, Ag 30%, Se 20%"}, {"frequency_cm-1": 66, "symmetry": "B3u (∥ a)", "relative_intensity": 0, "raman_active": false, "kinetic_energy": "Ag 47%, Gd 25%, Se 15%"}, {"frequency_cm-1": 67, "symmetry": "B1u (∥ c)", "relative_intensity": 2, "raman_active": false, "kinetic_energy": "Cs 80%"}, {"frequency_cm-1": 72, "symmetry": "Ag", "relative_intensity": null, "raman_active": true, "kinetic_energy": "Cs 68%, Ag 17%"}, {"frequency_cm-1": 76, "symmetry": "B3g", "relative_intensity": null, "raman_active": true, "kinetic_energy": "Ag 41%, Gd 35%"}, {"frequency_cm-1": 77, "symmetry": "B2u (∥ b)", "relative_intensity": 1, "raman_active": false, "kinetic_energy": "Gd 46%, Se 29%, Ag 25%"}, {"frequency_cm-1": 79, "symmetry": "Ag", "relative_intensity": null, "raman_active": true, "kinetic_energy": "Ag 58%, Gd 32%"}, {"frequency_cm-1": 79, "symmetry": "B2u (∥ b)", "relative_intensity": 3, "raman_active": false, "kinetic_energy": "Ag 55%, Gd 18%, Cs 17%"}, {"frequency_cm-1": 82, "symmetry": "B3g", "relative_intensity": null, "raman_active": true, "kinetic_energy": "Gd 45%, Ag 29%, Se 26%"}, {"frequency_cm-1": 82, "symmetry": "B1u (∥ c)", "relative_intensity": 0, "raman_active": false, "kinetic_energy": "Ag 70%, Gd 15%"}, {"frequency_cm-1": 95, "symmetry": "B2u (∥ b)", "relative_intensity": 10, "raman_active": false, "kinetic_energy": "Ag 55%, Se 20%"}, {"frequency_cm-1": 96, "symmetry": "Ag", "relative_intensity": null, "raman_active": true, "kinetic_energy": "Gd 55%, Se 32%"}, {"frequency_cm-1": 99, "symmetry": "B1u (∥ c)", "relative_intensity": 0, "raman_active": false, "kinetic_energy": "Ag 84%", "motion": "stretches Ag–Se"}, {"frequency_cm-1": 106, "symmetry": "Ag", "relative_intensity": null, "raman_active": true, "kinetic_energy": "Ag 52%, Se 22%, Gd 19%"}, {"frequency_cm-1": 108, "symmetry": "B3g", "relative_intensity": null, "raman_active": true, "kinetic_energy": "Ag 68%, Se 21%"}, {"frequency_cm-1": 121, "symmetry": "Au", "relative_intensity": null, "raman_active": false, "kinetic_energy": "Se 64%, Gd 36%"}, {"frequency_cm-1": 121, "symmetry": "B2g", "relative_intensity": null, "raman_active": true, "kinetic_energy": "Se 67%, Gd 33%"}, {"frequency_cm-1": 121, "symmetry": "B3u (∥ a)", "relative_intensity": 95, "raman_active": false, "kinetic_energy": "Se 63%, Gd 36%"}, {"frequency_cm-1": 122, "symmetry": "B1g", "relative_intensity": null, "raman_active": true, "kinetic_energy": "Se 66%, Gd 33%"}, {"frequency_cm-1": 133, "symmetry": "B2u (∥ b)", "relative_intensity": 2, "raman_active": false, "kinetic_energy": "Se 74%"}, {"frequency_cm-1": 136, "symmetry": "B1u (∥ c)", "relative_intensity": 100, "raman_active": false, "kinetic_energy": "Se 59%, Gd 33%", "motion": "stretches Ag–Se"}, {"frequency_cm-1": 142, "symmetry": "B1u (∥ c)", "relative_intensity": 21, "raman_active": false, "kinetic_energy": "Se 75%, Gd 24%"}, {"frequency_cm-1": 145, "symmetry": "B3g", "relative_intensity": null, "raman_active": true, "kinetic_energy": "Se 81%, Ag 17%", "motion": "stretches Ag–Se"}, {"frequency_cm-1": 145, "symmetry": "Ag", "relative_intensity": null, "raman_active": true, "kinetic_energy": "Se 77%", "motion": "stretches Ag–Se"}, {"frequency_cm-1": 147, "symmetry": "B3g", "relative_intensity": null, "raman_active": true, "kinetic_energy": "Se 79%, Gd 19%"}, {"frequency_cm-1": 150, "symmetry": "Ag", "relative_intensity": null, "raman_active": true, "kinetic_energy": "Se 82%, Gd 15%"}, {"frequency_cm-1": 154, "symmetry": "B3g", "relative_intensity": null, "raman_active": true, "kinetic_energy": "Se 71%, Gd 19%", "motion": "stretches Ag–Se"}, {"frequency_cm-1": 155, "symmetry": "B1u (∥ c)", "relative_intensity": 22, "raman_active": false, "kinetic_energy": "Se 83%"}, {"frequency_cm-1": 155, "symmetry": "Ag", "relative_intensity": null, "raman_active": true, "kinetic_energy": "Se 65%, Gd 21%", "motion": "stretches Ag–Se"}, {"frequency_cm-1": 155, "symmetry": "B2u (∥ b)", "relative_intensity": 43, "raman_active": false, "kinetic_energy": "Se 69%, Gd 25%"}, {"frequency_cm-1": 158, "symmetry": "B3u (∥ a)", "relative_intensity": 59, "raman_active": false, "kinetic_energy": "Se 82%, Ag 15%", "motion": "stretches Ag–Se"}, {"frequency_cm-1": 158, "symmetry": "Au", "relative_intensity": null, "raman_active": false, "kinetic_energy": "Se 83%", "motion": "stretches Ag–Se"}, {"frequency_cm-1": 159, "symmetry": "Ag", "relative_intensity": null, "raman_active": true, "kinetic_energy": "Se 67%, Gd 21%", "motion": "stretches Ag–Se"}, {"frequency_cm-1": 161, "symmetry": "B2u (∥ b)", "relative_intensity": 33, "raman_active": false, "kinetic_energy": "Se 80%", "motion": "stretches Ag–Se"}, {"frequency_cm-1": 163, "symmetry": "B1g", "relative_intensity": null, "raman_active": true, "kinetic_energy": "Se 85%", "motion": "stretches Ag–Se"}, {"frequency_cm-1": 164, "symmetry": "B2g", "relative_intensity": null, "raman_active": true, "kinetic_energy": "Se 87%", "motion": "stretches Ag–Se"}, {"frequency_cm-1": 169, "symmetry": "B1u (∥ c)", "relative_intensity": 12, "raman_active": false, "kinetic_energy": "Se 77%", "motion": "stretches Ag–Se"}, {"frequency_cm-1": 169, "symmetry": "B2u (∥ b)", "relative_intensity": 7, "raman_active": false, "kinetic_energy": "Se 81%", "motion": "stretches Ag–Se"}, {"frequency_cm-1": 173, "symmetry": "B3u (∥ a)", "relative_intensity": 4, "raman_active": false, "kinetic_energy": "Se 72%, Ag 28%", "motion": "stretches Ag–Se"}, {"frequency_cm-1": 174, "symmetry": "B1g", "relative_intensity": null, "raman_active": true, "kinetic_energy": "Se 73%, Ag 27%", "motion": "stretches Ag–Se"}, {"frequency_cm-1": 183, "symmetry": "B1u (∥ c)", "relative_intensity": 0, "raman_active": false, "kinetic_energy": "Se 94%", "motion": "stretches Ag–Se"}, {"frequency_cm-1": 184, "symmetry": "Ag", "relative_intensity": null, "raman_active": true, "kinetic_energy": "Se 92%", "motion": "stretches Ag–Se"}, {"frequency_cm-1": 185, "symmetry": "B2u (∥ b)", "relative_intensity": 3, "raman_active": false, "kinetic_energy": "Se 73%, Gd 21%", "motion": "stretches Ag–Se"}, {"frequency_cm-1": 186, "symmetry": "B3g", "relative_intensity": null, "raman_active": true, "kinetic_energy": "Se 84%", "motion": "stretches Ag–Se"}, {"frequency_cm-1": 190, "symmetry": "B3g", "relative_intensity": null, "raman_active": true, "kinetic_energy": "Se 79%, Gd 20%"}]}, "structure": {"cell": {"a": 4.292, "b": 15.385, "c": 17.515}, "sites": [["Cs", "4c", 0, 0.0611, 0.25], ["Ag", "4c", 0, 0.3437, 0.25], ["Ag", "8f", 0, 0.4174, 0.5396], ["Gd", "8f", 0, 0.1929, 0.5952], ["Se", "4c", 0, 0.7468, 0.25], ["Se", "8f", 0, 0.1797, 0.07], ["Se", "8f", 0, 0.4326, 0.1171]], "relaxed_in": "r²SCAN+rVV10", "starting_structure": "a measured one from the Crystallography Open Database"}, "ground_state": {"method": "r²SCAN+rVV10", "program": "dft", "energy_above_hull_meV_per_atom": 0, "magnetic_order": "antiferromagnetic"}, "notes_on_the_results": {"notes": ["HSE06 gave no electronic permittivity. One of its runs stopped before its end. So PBEsol stood in for HSE06. In our tests PBEsol+U's value was 8 to 34% above HSE06's in seven magnets, and 81% in one with a narrow gap, so it doesn't compare well with another crystal's in HSE06.", "The second strongest line, at 121 cm⁻¹, is 95% as strong as the strongest, so a small error could make them change places.", "The Born charges, as means over directions and each element's atoms, are 1.41 for Cs, 1.00 for Ag, 3.83 for Gd and −2.42 for Se. A line's dipole needn't follow from the mean Born charges, since their principal values run from 1.07 to 1.65 for Cs, from 0.62 to 1.32 for Ag, from 2.81 to 4.43 for Gd and from −4.10 to −1.56 for Se."]}, "run_times": {"this_property": ["r²SCAN+rVV10 finite-difference Γ-point phonons with their ground state (44 atoms, 20 k-points, spin-polarised): 70 min on 16 vCPUs (Intel Xeon).", "r²SCAN+rVV10 single point with Berry-phase polarisation, 37 runs (44 atoms, 32 k-points, spin-polarised): 2.0 to 8.0 min each on 16 vCPUs, summing to 2.7 h.", "HSE06 single point (44 atoms, 6 k-points, spin-polarised): 9.3 min on 16 vCPUs (Intel Xeon).", "HSE06 DFPT permittivity and Born charges with their ground state, unfinished (44 atoms, 6 k-points, spin-polarised): 10 h on 32 vCPUs (Intel Xeon).", "PBEsol single point, 2 runs (44 atoms, spin-polarised): 35 s (12 k-points) and 78 s (40 k-points) on 16 vCPUs.", "PBEsol single point with band energies, 2 runs (44 atoms, 40 k-points, spin-polarised): 96 s (bands at 5 k-points) and 1.8 min (bands at 32 k-points) on 16 vCPUs.", "PBEsol DFPT permittivity and Born charges with their ground state (44 atoms, 20 k-points, further k-points of its own for the field's response, spin-polarised): 28 min on 16 vCPUs (Intel Xeon).", "Together these used 394 vCPU-hours."]}}